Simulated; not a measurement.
{"formula": "Cs8In2O7", "space_group": "P2_1/c", "property": "refractive index and optical absorption", "method": {"name": "r²SCAN+rVV10 by independent particles, moved to HSE06's gap, without excitons, local fields, phonons or spin–orbit coupling", "program": "dft", "known_error": "In our tests on 54 crystals with direct gaps over 1.2 eV, it missed the refractive index measured below the gap by 3% on average, while Abbe numbers were about a quarter too high, and absorption near the edge was often only half the measured."}, "notes": ["The onsets share the error of HSE06's gap. In our tests on 31 oxides and halides of Zn, Cd, Ga, In, Ge, Sn or Sb, HSE06's gap was nearly always narrower than the measured one, by 0.55 eV on average.", "The remaining notes are on the crystal's structure and ground state.", "The gap in r²SCAN+rVV10 is typically 20 to 30% too narrow, by our tests."], "values": {"refractive_index_at_long_wavelengths": 1.85, "electronic_permittivity": 3.41, "refractive_index_at_589_nm": 1.9, "refractive_index_at_589_nm_by_polarisation": {"along b": 1.89, "at 12° from a": 1.89, "at 41° from c": 1.92}, "birefringence_at_long_wavelengths": 0.023, "birefringence_at_589_nm": 0.029, "abbe_number": 22, "onset_of_direct_absorption_at_1_per_μm_eV": 3.65, "onset_above_band_gap_eV": 0.26, "onset_of_direct_absorption_at_10_per_μm_eV": 4.39, "direct_absorption_at_589_nm_per_μm": 0, "efficiency_of_an_ideal_solar_cell_0.5_μm_thick_by_direct_absorption_percent": 0.7}, "structure": {"cell": {"a": 7.427, "b": 18.673, "c": 7.204, "beta": 118.91}, "sites": [["Cs", "4e", 0.2201, 0.1932, 0.4563], ["Cs", "4e", 0.2334, 0.504, 0.9674], ["Cs", "4e", 0.2436, 0.7085, 0.9635], ["Cs", "4e", 0.36, 0.085, 0.0085], ["In", "4e", 0.1471, 0.5979, 0.5012], ["O", "2a", 0, 0, 0], ["O", "4e", 0.0406, 0.1781, 0.9856], ["O", "4e", 0.1579, 0.6077, 0.2211], ["O", "4e", 0.4325, 0.5986, 0.7678]], "relaxed_in": "r²SCAN+rVV10", "starting_structure": "a calculated one from the Materials Project"}, "ground_state": {"method": "r²SCAN+rVV10", "program": "dft", "energy_above_hull_meV_per_atom": 0, "magnetic_order": "none"}, "notes_on_the_results": {"notes": ["Every transition is moved up by 0.90 eV, which makes the least direct gap 3.47 eV, as in HSE06. The band gap in HSE06 is 3.39 eV, and without phonons nothing is absorbed between the two.", "The transition across r²SCAN+rVV10's least direct gap, at Γ, is forbidden or nearly so: its Kane energy 2|p|²/m is under 0.01 eV. The first transition at that point whose mean Kane energy is 1 eV or more lies 0.28 eV higher.", "Some polarisation reaches 1 per μm at 3.58 eV, and at 3.75 eV all of them do, a spread of 0.17 eV. The first polarisation lies along a and the last perpendicular to the ab plane, 89° apart.", "Up to 10 eV, the mean ε₂, smoothed by 0.1 eV, has peaks of 2.8 at 5.5 eV and 2.5 at 7.1 eV."]}, "run_times": {"this_property": ["HSE06 single point with band energies (34 atoms, 10 k-points, bands at 7 k-points): 37 s on 32 vCPUs (AMD EPYC).", "r²SCAN+rVV10 single point with independent-particle optics (34 atoms, 24 k-points, 12-point k-mesh for the optics, 298 bands, k·p interpolation between the k-points): 67 s on 16 vCPUs (AMD EPYC).", "r²SCAN+rVV10 single point with independent-particle optics (34 atoms, 24 k-points, 1 k-point for the optics, 69 empty bands): 39 s on 16 vCPUs (AMD EPYC).", "Together these used 48 vCPU-minutes."]}}